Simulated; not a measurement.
{"formula": "Cs3InCl4", "space_group": "Cmcm", "property": "spin–orbit splittings at the band edges", "method": {"name": "r²SCAN with spin–orbit coupling", "program": "dft", "known_error": "In our tests on 11 semiconductors with no atom heavier than tellurium, r²SCAN's split-off energies were typically 5% under the measured ones (in Carrier and Wei, arXiv:cond-mat/0403409), while its gaps are usually too narrow, and its spin splittings have had only one test against measurement (Sakano et al., arXiv:1205.3005)."}, "notes": ["The bands, and so the gap, were made self-consistent with spin–orbit coupling, with no atom moved.", "The crystal has an inversion, which with time reversal keeps every level twofold, so no band's spins are split.", "Coordinates of k are in the reciprocal axes of the conventional cell.", "The remaining notes are on the crystal's structure and ground state.", "The gap of a halide in r²SCAN+rVV10 is typically 25 to 35% too narrow, by our tests."], "caution": "The crystal's structure or ground state is in some doubt; see the notes after the results.", "values": {"r²SCAN_gap_without_the_coupling_eV": 3.54, "r²SCAN_gap_with_the_coupling_eV": 3.52, "valence_top_at": "near k = (1, 0, 0.42)", "conduction_bottom_at": "zone-boundary point k = (0.5, 0.5, 0)", "valence_spin_splitting_meV": 0, "valence_spin_splitting_coefficient_α_eV_Å": 0, "conduction_spin_splitting_meV": 0, "conduction_spin_splitting_coefficient_α_eV_Å": 0}, "structure": {"cell": {"a": 11.36, "b": 8.285, "c": 11.431}, "sites": [["Cs", "4c", 0, 0.0752, 0.25], ["Cs", "8e", 0.2635, 0, 0], ["In", "4c", 0, 0.5941, 0.25], ["Cl", "8f", 0, 0.2346, 0.527], ["Cl", "8g", 0.2276, 0.7592, 0.25]], "relaxed_in": "r²SCAN+rVV10", "starting_structure": "a calculated one from the Alexandria database"}, "ground_state": {"method": "r²SCAN+rVV10", "program": "dft", "energy_above_hull_meV_per_atom": 34, "magnetic_order": "none"}, "notes_on_the_results": {"notes": ["Without the coupling, neither edge is a threefold level that lies clear of the other bands, so no split-off energy is given.", "The remaining notes are on the crystal's structure and ground state.", "The crystal's relaxation moved far from the starting structure."]}, "run_times": {"this_property": ["r²SCAN single point, 2 runs (16 atoms): 12 s (18 k-points) and 27 s (96 k-points) on 4 vCPUs (Intel Xeon).", "r²SCAN single point with band energies, 2 runs (16 atoms, 18 k-points): 6 s (bands at 41 k-points) and 7 s (bands at 25 k-points) on 16 vCPUs.", "r²SCAN single point with band energies (16 atoms, 18 k-points, bands at 8 k-points): 16 s on 4 vCPUs (Intel Xeon).", "r²SCAN+SOC single point with band energies (16 atoms, 18 k-points, with a search for the band edges over many further k-points): 27 s on 16 vCPUs (Intel Xeon).", "Together these used 14 vCPU-minutes."]}}